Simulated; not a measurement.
{"formula": "Ag2AuV3S6", "space_group": "P-62m", "property": "altermagnetism and spin splitting", "method": {"name": "r²SCAN", "program": "dft", "known_error": "Its classing of a given order agreed with a second analysis for all 137 antiferromagnets in our tests, so it is as sure as the calculated order and structure."}, "notes": ["The values leave out spin–orbit coupling."], "caution": "The crystal's structure or ground state is in some doubt; see the notes after the results.", "values": {"is_altermagnet": false, "largest_spin_moment_within_a_sphere_μB": 0.78}, "structure": {"cell": {"a": 5.611, "c": 7.613}, "sites": [["Ag", "2c", "1/3", "2/3", 0], ["Au", "1a", 0, 0, 0], ["V", "3g", 0.3328, 0, 0.5], ["S", "2e", 0, 0, 0.3101], ["S", "4h", "1/3", "2/3", 0.3131]], "relaxed_in": "r²SCAN", "starting_structure": "a calculated one, made by putting other elements into a structure from the Materials Project or the Crystallography Open Database and relaxing it with the learned potential PET-OMat"}, "ground_state": {"method": "r²SCAN", "program": "dft", "energy_above_hull_meV_per_atom": 1, "magnetic_order": "antiferromagnetic"}, "notes_on_the_results": {"notes": ["In the calculated order, spins are opposed in 2/3 of the V–V pairs at 3.24 Å. The real crystal's pattern can be another.", "It isn't an altermagnet, since a translation takes one spin's atoms to the other's, which makes the two spins' bands the same at every k-point. None of the orders that were searched is one.", "The remaining notes are on the crystal's structure and ground state.", "DFT often gives a metal weak moments that the real one lacks, so this one's may not be real.", "In its magnetic order, a distortion strains the crystal by up to 0.4% and shifts atoms by up to 0.02 Å, which is averaged out in the structure that is given.", "The ground state's bands, in r²SCAN, touch or overlap only slightly, and that functional can close a real gap."]}}